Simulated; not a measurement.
{"formula": "GeSi2O6", "space_group": "C2/c", "property": "Seebeck coefficient against doping and temperature", "of": {"carriers": "holes"}, "method": {"name": "Boltzmann equation at a constant relaxation time, on HSE06's bands with spin–orbit coupling, as our own script fitted them to its levels and r²SCAN's", "program": "The DFT code and BoltzTraP2 26.3.1"}, "notes": ["BoltzTraP2 interpolated the bands from 167 k-points that symmetry leaves distinct, and misses further points near the edges by about 2 meV.", "Each mass is that of one parabolic band with as many holes and the same conductivity or Seebeck coefficient.", "The values without an axis are for grains of all orientations side by side. In so low a symmetry the axes are the conductivity's principal ones, which are found anew at each doping and temperature.", "While one sign of carrier conducts, the coefficient depends on how the relaxation time changes with energy, and not on its length. The second set of values has scattering in proportion to the density of states, which in doped crystals missed measurements by more, nearly always falling short, and sometimes had the wrong sign.", "Doping only moves the Fermi level in the static crystal's bands, which is crude at 10²¹ per cm³. Phonon drag and polarons are left out, and whether the crystal can be so doped or so heated isn't calculated.", "The remaining notes are on the crystal's structure and ground state.", "The gap in r²SCAN is typically 20 to 30% too narrow, by our tests."], "caution": "Some of these results are doubtful; see the notes after them.", "values": {"net_doping_per_cm3": [1e+18, 1e+19, 1e+20, 1e+21], "seebeck_coefficient_microvolt_per_K": {"300 K": [638, 441, 250, 103], "600 K": [750, 552, 356, 175], "900 K": [804, 606, 409, 217]}, "seebeck_coefficient_with_scattering_by_density_of_states_microvolt_per_K": {"300 K": [564, 366, 176, 25], "600 K": [669, 470, 274, 98], "900 K": [733, 535, 338, 151]}, "seebeck_coefficient_by_axis_microvolt_per_K": {"best conducting": {"300 K": [634, 436, 244, 89], "600 K": [734, 536, 340, 160], "900 K": [788, 590, 393, 202]}, "second": {"300 K": [648, 450, 261, 127], "600 K": [772, 574, 378, 196], "900 K": [823, 624, 427, 233]}, "third": {"300 K": [640, 442, 251, 105], "600 K": [756, 558, 362, 178], "900 K": [811, 613, 415, 222]}}, "conductivity_over_relaxation_time_1e18_per_ohm_m_s": {"300 K": [0.0085, 0.085, 0.82, 6.1], "600 K": [0.0056, 0.056, 0.55, 4.7], "900 K": [0.0041, 0.041, 0.41, 3.7]}, "conductivity_over_relaxation_time_by_axis_1e18_per_ohm_m_s": {"best conducting": {"300 K": [0.014, 0.13, 1.3, 9.2], "600 K": [0.0082, 0.082, 0.8, 6.5], "900 K": [0.0056, 0.056, 0.55, 4.9]}, "second": {"300 K": [0.0062, 0.061, 0.59, 4.9], "600 K": [0.0047, 0.047, 0.46, 4.2], "900 K": [0.0038, 0.038, 0.38, 3.5]}, "third": {"300 K": [0.0058, 0.058, 0.56, 4.2], "600 K": [0.004, 0.04, 0.39, 3.3], "900 K": [0.003, 0.03, 0.3, 2.7]}}, "fermi_level_below_the_valence_band_top_eV": {"300 K": [-0.13, -0.07, 0.0, 0.09], "600 K": [-0.33, -0.21, -0.09, 0.05], "900 K": [-0.56, -0.38, -0.2, -0.01]}, "conductivity_mass_in_electron_masses": {"300 K": [3.3, 3.3, 3.4, 4.6], "600 K": [5.0, 5.0, 5.1, 6.0], "900 K": [6.8, 6.8, 6.9, 7.6]}, "seebeck_mass_in_electron_masses": {"300 K": [3.1, 3.1, 3.1, 3.7], "600 K": [3.6, 3.6, 3.7, 3.8], "900 K": [3.7, 3.7, 3.7, 3.7]}, "highest_power_factor_over_relaxation_time_1e10_W_per_m_K2_s": {"300 K": 6.8, "600 K": 14, "900 K": 17}, "doping_at_that_power_factor_per_cm3": {"300 K": 5e+20, "600 K": 1e+21, "900 K": 1e+21}, "seebeck_coefficient_at_that_power_factor_microvolt_per_K": {"300 K": 136, "600 K": 175, "900 K": 217}, "gap_of_these_bands_eV": 6.63}, "structure": {"cell": {"a": 10.458, "b": 10.718, "c": 5.202, "beta": 120.38}, "sites": [["Ge", "4e", 0, 0.2088, 0.25], ["Si", "8f", 0.2117, 0.4201, 0.2928], ["O", "8f", 0.1145, 0.1161, 0.5543], ["O", "8f", 0.1092, 0.297, 0.1539], ["O", "8f", 0.1745, 0.4807, 0.5319]], "relaxed_in": "r²SCAN", "starting_structure": "a calculated one from the Alexandria database"}, "ground_state": {"method": "r²SCAN", "program": "dft", "energy_above_hull_meV_per_atom": 42, "magnetic_order": "none"}, "notes_on_the_results": {"notes": ["The bands are r²SCAN's, corrected by a fit to HSE06's own levels at 38 k-points. Near the edges the fit misses a point that is left out of it by about 3 meV, on average.", "The bands have a gap of 6.63 eV, against a gap of 5.40 eV in r²SCAN with spin–orbit coupling.", "Within 0.3 eV of their top, the valence bands have maxima at the zone-boundary point k = (0, 1, 0) (one valley), at the zone-boundary point k = (1, 0, −0.5) (one valley, 0.21 eV lower) and at the zone-boundary point k = (0.5, 0.5, 0) (2 valleys, 0.22 eV lower). Here k is in the reciprocal axes of the conventional cell. Valleys with a barrier of under 15 meV between them count as one.", "The highest power factor is sought among the dopings of 10¹⁷ to 10²¹ per cm³ that give the coefficient the carriers' own sign, and leave the Fermi level within 0.5 eV of the gap. At 600 and 900 K it is still rising at one of those limits.", "The remaining notes are on the crystal's structure and ground state.", "The crystal's relaxation moved far from the starting structure."], "on_the_method": {"known_error": "In our only tests with gaps over 1 eV in r²SCAN, on three oxides and TiCoSb, whose gaps reach 2.2 eV, it fell short of all 14 measured coefficients, typically by a third."}}, "run_times": {"this_property": ["r²SCAN+SOC single point with band energies, 5 runs (18 atoms, 45 k-points): from 9 s (bands at 4 k-points) to 55 s (bands at 114 k-points) on 16 vCPUs (AMD EPYC), summing to 2.1 min.", "Gaussian-process model of a hybrid's correction to the bands, 3 runs: 1 to 2 s each on 4 vCPUs (AMD EPYC), summing to 5 s.", "HSE06+SOC single point with band energies, 2 runs (18 atoms, 18 k-points, light settings): 2.0 min (bands at 12 k-points) and 3.3 min (bands at 18 k-points) on 16 vCPUs (AMD EPYC).", "BoltzTraP2, band interpolation and Boltzmann transport (18 atoms, 11 bands, 167 irreducible k-points): 5 s on 4 vCPUs (AMD EPYC).", "BoltzTraP2, band interpolation and search for valleys (18 atoms, 11 bands, 167 irreducible k-points): 3 s on 4 vCPUs (AMD EPYC).", "Together these used 2.0 vCPU-hours."]}}